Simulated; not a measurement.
{"material": "amorphous Si₀.₉Ta₀.₁O₁.₄₉N₀.₃₇ on GaN", "family": "amorphous insulators on GaN and silicon carbide", "design": {"channel": "GaN", "host": "Si", "guest": "Ta", "share": 0.1, "nitrogen": 0.2}, "what": "one periodic stack of amorphous Si₀.₉Ta₀.₁O₁.₄₉N₀.₃₇ and GaN(0001), with two interfaces", "formula": "Ga120Ta4H18N138O70Si39", "method": "Quenched from the melt with the learned potential PET-MAD, and partly relaxed in r²SCAN with the channel's inner planes held. The barriers use this stack's line-up, HSE06 edges for the channel, and dielectric-dependent PBE0 edges for the vibrating glass. The channel is two mirrored halves, whose backs are capped with hydrogen and face each other across a gap.", "check_against_measurements": {"summary": "Barriers for holes were compared with 18 photoemission values from three groups, mostly of simple oxides on GaN. A change of insulator within one group's values was 0.63 eV off, against 1.03 eV for predicting no change, but among the metal oxides alone it was hardly better than predicting no change. Barriers for electrons failed the same check (1.6 eV off, no better than no change), and oxynitrides, the interface's own dipole and the other properties are unchecked.", "properties": {"barrier for holes": {"bar": "missed, with an error in a change of 0.63 eV, where 0.5 was allowed and predicting no change gives 1.03", "least_change_taken_as_resolved": "0.65 eV"}}, "failed": {"barrier for electrons": "an error in a change of 1.63 eV, against a bar of 0.50 and 1.60 for predicting no change"}}, "known_limit": "Against 12 measured cases on GaN and SiC, ten of this method's conduction edges were within about 0.8 eV, as often high as low. MgO's was about 3 eV too low, and that of an oxide of Al and Ti 1.5 eV too high. So a change in the barrier for electrons between insulators was no better than predicting none.", "caveats": ["By our own rule, a cell is partly crystallised if its cations' strongest Bragg peak is over half a perfect crystal's. Glassy ones have 0.15 to 0.4 of it, and some lie between.", "The hybrid's gaps of these glasses can miss those of real films by about 2 eV either way. Silica's is 9.9 eV against a measured 8.9 (Afanas'ev and Stesmans, 2000), and MgO's barriers on GaN are 2.3 eV for holes and 0.1 for electrons, against a measured 1.2 and 2.8 (Supardan and colleagues, 2019)."], "against_photoemission": "This very pair wasn't compared. In the check's SiO₂ on GaN, the barrier for holes is within 0.1 eV of the median of 2 series of measurements (whose values span 1.2 eV). Nitrogen moves the valence edge, and this design may miss by another amount.", "quench_ps": 13.8, "partly_crystallised": false, "strongest_bragg_peak_of_the_cations": 0.194, "barriers_ev": {"electrons": 3.57, "holes": 0.321}, "r2scan_gap_at_one_k_point_ev": 0.487, "largest_force_left_ev_angstrom": 0.021, "structure_from_learned_potential": {"lattice_angstrom": [[9.567, 5.524, 0.0], [-9.567, 5.524, 0.0], [0.0, 0.0, 47.369]], "sites_fractional": [["Ga", 0.0045, 0.5007, 0.5911], ["Ga", 0.1783, 0.837, 0.5935], ["Ga", 0.0024, 0.9996, 0.5863], ["Ga", 0.1682, 0.3393, 0.5941], ["Ga", 0.3433, 0.6707, 0.5909], ["Ga", 0.3395, 0.1677, 0.5928], ["Ga", 0.5038, 0.4959, 0.5935], ["Ga", 0.6662, 0.8233, 0.5955], ["Ga", 0.5154, 0.0076, 0.5951], ["Ga", 0.6663, 0.3307, 0.5891], ["Ga", 0.8337, 0.6628, 0.5943], ["Ga", 0.8338, 0.1654, 0.5894], ["N", 0.1706, 0.6682, 0.579], ["N", 0.3401, 0.0016, 0.5795], ["N", 0.1691, 0.1699, 0.5805], ["N", 0.3375, 0.4992, 0.5795], ["N", 0.5117, 0.8383, 0.5786], ["N", 0.5005, 0.3319, 0.577], ["N", 0.6706, 0.6632, 0.5785], ["N", 0.8328, 0.9937, 0.5794], ["N", 0.6693, 0.1673, 0.5766], ["N", 0.8373, 0.4999, 0.5789], ["N", 0.0058, 0.832, 0.5808], ["N", 0.0025, 0.334, 0.5781], ["Ga", 0.1677, 0.6673, 0.5375], ["Ga", 0.3353, 0.0005, 0.5383], ["Ga", 0.1691, 0.1693, 0.5375], ["Ga", 0.3347, 0.5001, 0.538], ["Ga", 0.5027, 0.8352, 0.538], ["Ga", 0.4999, 0.3338, 0.5369], ["Ga", 0.6666, 0.6662, 0.5381], ["Ga", 0.8306, 0.9977, 0.5372], ["Ga", 0.6653, 0.1657, 0.5365], ["Ga", 0.8337, 0.5002, 0.5374], ["Ga", 0.0006, 0.8309, 0.5376], ["Ga", 0.0007, 0.3338, 0.5372], ["N", 0.0, 0.5, 0.524], ["N", 0.1667, 0.8333, 0.524], ["N", 0.0, 0.0, 0.524], ["N", 0.1667, 0.3333, 0.524], ["N", 0.3333, 0.6667, 0.524], ["N", 0.3333, 0.1667, 0.524], ["N", 0.5, 0.5, 0.524], ["N", 0.6667, 0.8333, 0.524], ["N", 0.5, 0.0, 0.524], ["N", 0.6667, 0.3333, 0.524], ["N", 0.8333, 0.6667, 0.524], ["N", 0.8333, 0.1667, 0.524], ["Ga", 0.0, 0.5, 0.4827], ["Ga", 0.1667, 0.8333, 0.4827], ["Ga", 0.0, 0.0, 0.4827], ["Ga", 0.1667, 0.3333, 0.4827], ["Ga", 0.3333, 0.6667, 0.4827], ["Ga", 0.3333, 0.1667, 0.4827], ["Ga", 0.5, 0.5, 0.4827], ["Ga", 0.6667, 0.8333, 0.4827], ["Ga", 0.5, 0.0, 0.4827], ["Ga", 0.6667, 0.3333, 0.4827], ["Ga", 0.8333, 0.6667, 0.4827], ["Ga", 0.8333, 0.1667, 0.4827], ["N", 0.1667, 0.6667, 0.4691], ["N", 0.3333, 1.0, 0.4691], ["N", 0.1667, 0.1667, 0.4691], ["N", 0.3333, 0.5, 0.4691], ["N", 0.5, 0.8333, 0.4691], ["N", 0.5, 0.3333, 0.4691], ["N", 0.6667, 0.6667, 0.4691], ["N", 0.8333, 1.0, 0.4691], ["N", 0.6667, 0.1667, 0.4691], ["N", 0.8333, 0.5, 0.4691], ["N", 0.0, 0.8333, 0.4691], ["N", 1.0, 0.3333, 0.4691], ["Ga", 0.1667, 0.6667, 0.4278], ["Ga", 0.3333, 1.0, 0.4278], ["Ga", 0.1667, 0.1667, 0.4278], ["Ga", 0.3333, 0.5, 0.4278], ["Ga", 0.5, 0.8333, 0.4278], ["Ga", 0.5, 0.3333, 0.4278], ["Ga", 0.6667, 0.6667, 0.4278], ["Ga", 0.8333, 1.0, 0.4278], ["Ga", 0.6667, 0.1667, 0.4278], ["Ga", 0.8333, 0.5, 0.4278], ["Ga", 0.0, 0.8333, 0.4278], ["Ga", 1.0, 0.3333, 0.4278], ["N", 0.0, 0.5, 0.4143], ["N", 0.1667, 0.8333, 0.4143], ["N", 0.0, 0.0, 0.4143], ["N", 0.1667, 0.3333, 0.4143], ["N", 0.3333, 0.6667, 0.4143], ["N", 0.3333, 0.1667, 0.4143], ["N", 0.5, 0.5, 0.4143], ["N", 0.6667, 0.8333, 0.4143], ["N", 0.5, 0.0, 0.4143], ["N", 0.6667, 0.3333, 0.4143], ["N", 0.8333, 0.6667, 0.4143], ["N", 0.8333, 0.1667, 0.4143], ["Ga", 0.0, 0.5, 0.373], ["Ga", 0.1667, 0.8333, 0.373], ["Ga", 0.0, 0.0, 0.373], ["Ga", 0.1667, 0.3333, 0.373], ["Ga", 0.3333, 0.6667, 0.373], ["Ga", 0.3333, 0.1667, 0.373], ["Ga", 0.5, 0.5, 0.373], ["Ga", 0.6667, 0.8333, 0.373], ["Ga", 0.5, 0.0, 0.373], ["Ga", 0.6667, 0.3333, 0.373], ["Ga", 0.8333, 0.6667, 0.373], ["Ga", 0.8333, 0.1667, 0.373], ["N", 0.1667, 0.6667, 0.3595], ["N", 0.3333, 1.0, 0.3595], ["N", 0.1667, 0.1667, 0.3595], ["N", 0.3333, 0.5, 0.3595], ["N", 0.5, 0.8333, 0.3595], ["N", 0.5, 0.3333, 0.3595], ["N", 0.6667, 0.6667, 0.3595], ["N", 0.8333, 1.0, 0.3595], ["N", 0.6667, 0.1667, 0.3595], ["N", 0.8333, 0.5, 0.3595], ["N", 0.0, 0.8333, 0.3595], ["N", 1.0, 0.3333, 0.3595], ["H", 0.3333, 1.0, 0.338], ["H", 0.1667, 0.1667, 0.338], ["H", 0.3333, 0.5, 0.338], ["H", 0.5, 0.8333, 0.338], ["H", 0.6667, 0.6667, 0.338], ["H", 0.6667, 0.1667, 0.338], ["H", 0.8333, 0.5, 0.338], ["H", 0.0, 0.8333, 0.338], ["H", 1.0, 0.3333, 0.338], ["Ga", 0.9957, 0.502, 0.0049], ["Ga", 0.1872, 0.8311, 0.9997], ["Ga", 0.9999, 0.9924, 0.0006], ["Ga", 0.1678, 0.3323, 0.0031], ["Ga", 0.3452, 0.6696, 0.9972], ["Ga", 0.3308, 0.1751, 0.0023], ["Ga", 0.4886, 0.5123, 0.9981], ["Ga", 0.6653, 0.8421, 0.999], ["Ga", 0.5043, 0.0099, 0.9969], ["Ga", 0.6607, 0.3378, 0.9997], ["Ga", 0.8343, 0.6732, 0.0016], ["Ga", 0.8367, 0.1678, 0.0019], ["N", 0.1702, 0.6608, 0.0136], ["N", 0.3369, 0.0078, 0.0126], ["N", 0.1567, 0.1609, 0.0152], ["N", 0.3257, 0.4966, 0.0167], ["N", 0.5002, 0.8424, 0.0127], ["N", 0.4995, 0.3448, 0.0134], ["N", 0.6675, 0.6736, 0.0116], ["N", 0.8367, 0.0011, 0.0147], ["N", 0.6715, 0.1743, 0.0128], ["N", 0.8292, 0.5045, 0.014], ["N", 0.0116, 0.8292, 0.0123], ["N", 0.9999, 0.3364, 0.0141], ["Ga", 0.1689, 0.6665, 0.0551], ["Ga", 0.3346, 0.0012, 0.0545], ["Ga", 0.165, 0.1658, 0.0558], ["Ga", 0.3329, 0.5, 0.056], ["Ga", 0.4998, 0.8347, 0.0539], ["Ga", 0.5002, 0.336, 0.0546], ["Ga", 0.6655, 0.6674, 0.0542], ["Ga", 0.8336, 0.9997, 0.0552], ["Ga", 0.6666, 0.1669, 0.0543], ["Ga", 0.8315, 0.5, 0.0556], ["Ga", 0.0024, 0.8332, 0.0547], ["Ga", 0.0003, 0.3329, 0.0557], ["N", 0.0, 0.5, 0.0683], ["N", 0.1667, 0.8333, 0.0683], ["N", 0.0, 0.0, 0.0683], ["N", 0.1667, 0.3333, 0.0683], ["N", 0.3333, 0.6667, 0.0683], ["N", 0.3333, 0.1667, 0.0683], ["N", 0.5, 0.5, 0.0683], ["N", 0.6667, 0.8333, 0.0683], ["N", 0.5, 0.0, 0.0683], ["N", 0.6667, 0.3333, 0.0683], ["N", 0.8333, 0.6667, 0.0683], ["N", 0.8333, 0.1667, 0.0683], ["Ga", 0.0, 0.5, 0.1097], ["Ga", 0.1667, 0.8333, 0.1097], ["Ga", 0.0, 0.0, 0.1097], ["Ga", 0.1667, 0.3333, 0.1097], ["Ga", 0.3333, 0.6667, 0.1097], ["Ga", 0.3333, 0.1667, 0.1097], ["Ga", 0.5, 0.5, 0.1097], ["Ga", 0.6667, 0.8333, 0.1097], ["Ga", 0.5, 0.0, 0.1097], ["Ga", 0.6667, 0.3333, 0.1097], ["Ga", 0.8333, 0.6667, 0.1097], ["Ga", 0.8333, 0.1667, 0.1097], ["N", 0.1667, 0.6667, 0.1232], ["N", 0.3333, 1.0, 0.1232], ["N", 0.1667, 0.1667, 0.1232], ["N", 0.3333, 0.5, 0.1232], ["N", 0.5, 0.8333, 0.1232], ["N", 0.5, 0.3333, 0.1232], ["N", 0.6667, 0.6667, 0.1232], ["N", 0.8333, 1.0, 0.1232], ["N", 0.6667, 0.1667, 0.1232], ["N", 0.8333, 0.5, 0.1232], ["N", 0.0, 0.8333, 0.1232], ["N", 1.0, 0.3333, 0.1232], ["Ga", 0.1667, 0.6667, 0.1645], ["Ga", 0.3333, 1.0, 0.1645], ["Ga", 0.1667, 0.1667, 0.1645], ["Ga", 0.3333, 0.5, 0.1645], ["Ga", 0.5, 0.8333, 0.1645], ["Ga", 0.5, 0.3333, 0.1645], ["Ga", 0.6667, 0.6667, 0.1645], ["Ga", 0.8333, 1.0, 0.1645], ["Ga", 0.6667, 0.1667, 0.1645], ["Ga", 0.8333, 0.5, 0.1645], ["Ga", 0.0, 0.8333, 0.1645], ["Ga", 1.0, 0.3333, 0.1645], ["N", 0.0, 0.5, 0.178], ["N", 0.1667, 0.8333, 0.178], ["N", 0.0, 0.0, 0.178], ["N", 0.1667, 0.3333, 0.178], ["N", 0.3333, 0.6667, 0.178], ["N", 0.3333, 0.1667, 0.178], ["N", 0.5, 0.5, 0.178], ["N", 0.6667, 0.8333, 0.178], ["N", 0.5, 0.0, 0.178], ["N", 0.6667, 0.3333, 0.178], ["N", 0.8333, 0.6667, 0.178], ["N", 0.8333, 0.1667, 0.178], ["Ga", 0.0, 0.5, 0.2193], ["Ga", 0.1667, 0.8333, 0.2193], ["Ga", 0.0, 0.0, 0.2193], ["Ga", 0.1667, 0.3333, 0.2193], ["Ga", 0.3333, 0.6667, 0.2193], ["Ga", 0.3333, 0.1667, 0.2193], ["Ga", 0.5, 0.5, 0.2193], ["Ga", 0.6667, 0.8333, 0.2193], ["Ga", 0.5, 0.0, 0.2193], ["Ga", 0.6667, 0.3333, 0.2193], ["Ga", 0.8333, 0.6667, 0.2193], ["Ga", 0.8333, 0.1667, 0.2193], ["N", 0.1667, 0.6667, 0.2328], ["N", 0.3333, 1.0, 0.2328], ["N", 0.1667, 0.1667, 0.2328], ["N", 0.3333, 0.5, 0.2328], ["N", 0.5, 0.8333, 0.2328], ["N", 0.5, 0.3333, 0.2328], ["N", 0.6667, 0.6667, 0.2328], ["N", 0.8333, 1.0, 0.2328], ["N", 0.6667, 0.1667, 0.2328], ["N", 0.8333, 0.5, 0.2328], ["N", 0.0, 0.8333, 0.2328], ["N", 1.0, 0.3333, 0.2328], ["H", 0.3333, 1.0, 0.2544], ["H", 0.1667, 0.1667, 0.2544], ["H", 0.3333, 0.5, 0.2544], ["H", 0.5, 0.8333, 0.2544], ["H", 0.6667, 0.6667, 0.2544], ["H", 0.6667, 0.1667, 0.2544], ["H", 0.8333, 0.5, 0.2544], ["H", 0.0, 0.8333, 0.2544], ["H", 1.0, 0.3333, 0.2544], ["O", 0.4186, 0.6111, 0.6797], ["O", 0.6038, 0.2822, 0.7853], ["O", 0.8327, 0.27, 0.7632], ["Si", 0.2987, 0.6479, 0.688], ["O", 0.5243, 0.6042, 0.8856], ["Si", 0.8114, 0.4993, 0.9473], ["O", 0.1525, 0.0382, 0.8098], ["O", 0.7091, 0.0537, 0.7981], ["Ta", 0.739, 0.8314, 0.7481], ["O", 0.867, 0.0359, 0.918], ["Si", 0.51, 0.5698, 0.6997], ["O", 0.5222, 0.0832, 0.9612], ["N", 0.9892, 0.1606, 0.7894], ["O", 0.3082, 0.8281, 0.9074], ["O", 0.0947, 0.7824, 0.9404], ["O", 0.9823, 0.315, 0.9059], ["O", 0.2481, 0.1594, 0.7131], ["Si", 0.5583, 0.2105, 0.9408], ["N", 0.6824, 0.3967, 0.7265], ["Si", 0.9094, 0.5722, 0.6522], ["Si", 0.3065, 0.7092, 0.7964], ["Ta", 0.1839, 0.9328, 0.7785], ["Si", 0.9721, 0.2563, 0.873], ["Si", 0.0558, 0.1024, 0.8163], ["O", 0.0061, 0.5129, 0.6325], ["O", 0.9413, 0.4782, 0.9626], ["N", 0.3771, 0.0514, 0.7977], ["O", 0.1695, 0.255, 0.8318], ["Si", 0.9057, 0.6435, 0.8038], ["Si", 0.8551, 0.1931, 0.791], ["O", 0.3589, 0.2007, 0.6307], ["O", 0.3577, 0.6358, 0.7728], ["O", 0.3696, 0.3321, 0.8703], ["O", 0.3073, 0.6695, 0.7221], ["N", 0.5356, 0.4816, 0.6323], ["Si", 0.7085, 0.3726, 0.8952], ["N", 0.953, 0.9423, 0.9617], ["O", 0.6526, 0.2269, 0.9127], ["O", 0.1491, 0.3732, 0.6311], ["O", 0.0275, 0.144, 0.8768], ["O", 0.3313, 0.9127, 0.8513], ["Si", 0.5056, 0.3213, 0.6432], ["O", 0.5238, 0.306, 0.6766], ["O", 0.4147, 0.1924, 0.9265], ["O", 0.5744, 0.1145, 0.839], ["N", 0.4367, 0.6109, 0.9685], ["O", 0.5502, 0.6801, 0.7273], ["Si", 0.1834, 0.8234, 0.6678], ["Si", 0.3196, 0.5129, 0.9447], ["O", 0.9307, 0.2922, 0.6676], ["O", 0.8813, 0.0212, 0.7401], ["N", 0.6604, 0.3676, 0.9597], ["O", 0.4586, 0.128, 0.7176], ["O", 0.9115, 0.9678, 0.8305], ["Si", 0.6015, 0.8974, 0.7882], ["O", 0.6752, 0.7727, 0.6326], ["O", 0.1692, 0.3711, 0.9615], ["O", 0.6489, 0.6139, 0.6809], ["Si", 0.008, 0.0478, 0.9044], ["O", 0.6505, 0.7754, 0.8439], ["O", 0.8021, 0.6795, 0.8225], ["Si", 0.4652, 0.4444, 0.8942], ["Si", 0.4371, 0.9867, 0.8237], ["N", 0.4592, 0.8507, 0.8097], ["Si", 0.5923, 0.2656, 0.7041], ["N", 0.7101, 0.8221, 0.7893], ["O", 0.2952, 0.8045, 0.9678], ["O", 0.2228, 0.8523, 0.6332], ["O", 0.3757, 0.2647, 0.7628], ["Si", 0.3958, 0.8538, 0.6426], ["O", 0.1522, 0.1365, 0.9218], ["N", 0.8312, 0.5219, 0.7768], ["O", 0.8459, 0.4872, 0.9143], ["Si", 0.8472, 0.0139, 0.9516], ["Si", 0.4989, 0.6642, 0.8562], ["Si", 0.3039, 0.7894, 0.8734], ["Si", 0.3374, 0.3543, 0.8374], ["O", 0.0975, 0.0271, 0.7591], ["N", 0.1984, 0.574, 0.9343], ["O", 0.6038, 0.4323, 0.8992], ["O", 0.8142, 0.1681, 0.8617], ["O", 0.6343, 0.2971, 0.6282], ["N", 0.3226, 0.801, 0.6754], ["Ta", 0.7412, 0.2305, 0.6543], ["Si", 0.7688, 0.5396, 0.7442], ["O", 0.9754, 0.5858, 0.8268], ["O", 0.8048, 0.4284, 0.6671], ["O", 0.4183, 0.7431, 0.8673], ["N", 0.5688, 0.8758, 0.753], ["O", 0.4054, 0.5263, 0.8363], ["O", 0.6657, 0.1776, 0.6902], ["Si", 0.7351, 0.2332, 0.843], ["O", 0.8452, 0.6619, 0.9551], ["O", 0.743, 0.3589, 0.8632], ["O", 0.2171, 0.7738, 0.7842], ["O", 0.2418, 0.9324, 0.7399], ["Si", 0.3015, 0.2872, 0.7347], ["N", 0.8311, 0.3057, 0.8134], ["Si", 0.9728, 0.8261, 0.9403], ["O", 0.2102, 0.9584, 0.6849], ["Si", 0.4408, 0.2258, 0.7903], ["O", 0.1535, 0.5164, 0.6782], ["O", 0.0477, 0.4003, 0.8552], ["O", 0.0286, 0.692, 0.6725], ["Si", 0.2279, 0.7514, 0.9363], ["O", 0.8998, 0.1812, 0.9627], ["O", 0.9742, 0.8832, 0.908], ["Si", 0.7695, 0.3495, 0.7831], ["Si", 0.0655, 0.4149, 0.6526], ["O", 0.8068, 0.1553, 0.6266], ["O", 0.148, 0.6576, 0.8688], ["O", 0.3045, 0.2408, 0.9689], ["Si", 0.7781, 0.8139, 0.8216], ["O", 0.6924, 0.9184, 0.9633], ["N", 0.3607, 0.4103, 0.9236], ["O", 0.4265, 0.3139, 0.8165], ["O", 0.1529, 0.2774, 0.7436], ["Si", 0.088, 0.5531, 0.8416], ["Si", 0.0312, 0.125, 0.756], ["Si", 0.4349, 0.7189, 0.7438], ["O", 0.4112, 0.427, 0.7171], ["N", 0.7942, 0.7004, 0.7411], ["Si", 0.2911, 0.04, 0.7137], ["O", 0.3632, 0.7087, 0.6281], ["Si", 0.3036, 0.2402, 0.9353], ["Si", 0.6714, 0.634, 0.6456], ["N", 0.5279, 0.0092, 0.6349], ["Ta", 0.0285, 0.3909, 0.9413], ["O", 0.0008, 0.7892, 0.7885], ["O", 0.2124, 0.5902, 0.8194], ["N", 0.829, 0.645, 0.6343]]}, "structure_after_r2scan": {"lattice_angstrom": [[9.567, 5.524, 0.0], [-9.567, 5.524, 0.0], [0.0, 0.0, 47.369]], "sites_fractional": [["Ga", 0.0024, 0.4997, 0.5912], ["Ga", 0.1772, 0.8366, 0.5936], ["Ga", 0.0013, 0.9994, 0.5868], ["Ga", 0.1665, 0.3392, 0.5941], ["Ga", 0.3413, 0.67, 0.591], ["Ga", 0.3381, 0.1671, 0.5928], ["Ga", 0.5026, 0.4953, 0.5936], ["Ga", 0.6641, 0.8219, 0.5955], ["Ga", 0.5142, 0.0065, 0.5953], ["Ga", 0.6646, 0.3291, 0.5895], ["Ga", 0.8315, 0.6619, 0.5945], ["Ga", 0.8322, 0.1657, 0.5894], ["N", 0.1687, 0.6674, 0.579], ["N", 0.3387, 0.0011, 0.5795], ["N", 0.1679, 0.1699, 0.5804], ["N", 0.3364, 0.4989, 0.5795], ["N", 0.5101, 0.837, 0.5785], ["N", 0.4998, 0.3314, 0.5771], ["N", 0.6693, 0.6626, 0.5785], ["N", 0.8315, 0.9937, 0.5797], ["N", 0.6672, 0.1665, 0.5765], ["N", 0.8354, 0.4989, 0.579], ["N", 0.0046, 0.8317, 0.5808], ["N", 0.0014, 0.3342, 0.5779], ["Ga", 0.1673, 0.6671, 0.5377], ["Ga", 0.3353, 0.0005, 0.5385], ["Ga", 0.1689, 0.1693, 0.5377], ["Ga", 0.3345, 0.5001, 0.5382], ["Ga", 0.5025, 0.8351, 0.5381], ["Ga", 0.5, 0.3338, 0.537], ["Ga", 0.6665, 0.6661, 0.5381], ["Ga", 0.8304, 0.9978, 0.5375], ["Ga", 0.6649, 0.1657, 0.5366], ["Ga", 0.8334, 0.4999, 0.5377], ["Ga", 0.0005, 0.8309, 0.5378], ["Ga", 0.0007, 0.334, 0.5372], ["N", 0.0, 0.5, 0.524], ["N", 0.1667, 0.8333, 0.524], ["N", 0.0, 0.0, 0.524], ["N", 0.1667, 0.3333, 0.524], ["N", 0.3333, 0.6667, 0.524], ["N", 0.3333, 0.1667, 0.524], ["N", 0.5, 0.5, 0.524], ["N", 0.6667, 0.8333, 0.524], ["N", 0.5, 0.0, 0.524], ["N", 0.6667, 0.3333, 0.524], ["N", 0.8333, 0.6667, 0.524], ["N", 0.8333, 0.1667, 0.524], ["Ga", 0.0, 0.5, 0.4827], ["Ga", 0.1667, 0.8333, 0.4827], ["Ga", 0.0, 0.0, 0.4827], ["Ga", 0.1667, 0.3333, 0.4827], ["Ga", 0.3333, 0.6667, 0.4827], ["Ga", 0.3333, 0.1667, 0.4827], ["Ga", 0.5, 0.5, 0.4827], ["Ga", 0.6667, 0.8333, 0.4827], ["Ga", 0.5, 0.0, 0.4827], ["Ga", 0.6667, 0.3333, 0.4827], ["Ga", 0.8333, 0.6667, 0.4827], ["Ga", 0.8333, 0.1667, 0.4827], ["N", 0.1667, 0.6667, 0.4691], ["N", 0.3333, 1.0, 0.4691], ["N", 0.1667, 0.1667, 0.4691], ["N", 0.3333, 0.5, 0.4691], ["N", 0.5, 0.8333, 0.4691], ["N", 0.5, 0.3333, 0.4691], ["N", 0.6667, 0.6667, 0.4691], ["N", 0.8333, 1.0, 0.4691], ["N", 0.6667, 0.1667, 0.4691], ["N", 0.8333, 0.5, 0.4691], ["N", 0.0, 0.8333, 0.4691], ["N", 1.0, 0.3333, 0.4691], ["Ga", 0.1667, 0.6667, 0.4278], ["Ga", 0.3333, 1.0, 0.4278], ["Ga", 0.1667, 0.1667, 0.4278], ["Ga", 0.3333, 0.5, 0.4278], ["Ga", 0.5, 0.8333, 0.4278], ["Ga", 0.5, 0.3333, 0.4278], ["Ga", 0.6667, 0.6667, 0.4278], ["Ga", 0.8333, 1.0, 0.4278], ["Ga", 0.6667, 0.1667, 0.4278], ["Ga", 0.8333, 0.5, 0.4278], ["Ga", 0.0, 0.8333, 0.4278], ["Ga", 1.0, 0.3333, 0.4278], ["N", 0.0, 0.5, 0.4143], ["N", 0.1667, 0.8333, 0.4143], ["N", 0.0, 0.0, 0.4143], ["N", 0.1667, 0.3333, 0.4143], ["N", 0.3333, 0.6667, 0.4143], ["N", 0.3333, 0.1667, 0.4143], ["N", 0.5, 0.5, 0.4143], ["N", 0.6667, 0.8333, 0.4143], ["N", 0.5, 0.0, 0.4143], ["N", 0.6667, 0.3333, 0.4143], ["N", 0.8333, 0.6667, 0.4143], ["N", 0.8333, 0.1667, 0.4143], ["Ga", 0.0, 0.5, 0.373], ["Ga", 0.1667, 0.8333, 0.373], ["Ga", 0.0, 0.0, 0.373], ["Ga", 0.1667, 0.3333, 0.373], ["Ga", 0.3333, 0.6667, 0.373], ["Ga", 0.3333, 0.1667, 0.373], ["Ga", 0.5, 0.5, 0.373], ["Ga", 0.6667, 0.8333, 0.373], ["Ga", 0.5, 0.0, 0.373], ["Ga", 0.6667, 0.3333, 0.373], ["Ga", 0.8333, 0.6667, 0.373], ["Ga", 0.8333, 0.1667, 0.373], ["N", 0.1667, 0.6667, 0.3595], ["N", 0.3333, 1.0, 0.3595], ["N", 0.1667, 0.1667, 0.3595], ["N", 0.3333, 0.5, 0.3595], ["N", 0.5, 0.8333, 0.3595], ["N", 0.5, 0.3333, 0.3595], ["N", 0.6667, 0.6667, 0.3595], ["N", 0.8333, 1.0, 0.3595], ["N", 0.6667, 0.1667, 0.3595], ["N", 0.8333, 0.5, 0.3595], ["N", 0.0, 0.8333, 0.3595], ["N", 1.0, 0.3333, 0.3595], ["H", 0.3333, 1.0, 0.338], ["H", 0.1667, 0.1667, 0.338], ["H", 0.3333, 0.5, 0.338], ["H", 0.5, 0.8333, 0.338], ["H", 0.6667, 0.6667, 0.338], ["H", 0.6667, 0.1667, 0.338], ["H", 0.8333, 0.5, 0.338], ["H", 0.0, 0.8333, 0.338], ["H", 1.0, 0.3333, 0.338], ["Ga", 0.9937, 0.5006, 0.0045], ["Ga", 0.1854, 0.8294, 0.9991], ["Ga", 0.9979, 0.9907, 0.0003], ["Ga", 0.1666, 0.3313, 0.0026], ["Ga", 0.344, 0.6694, 0.9963], ["Ga", 0.3285, 0.1733, 0.0019], ["Ga", 0.4866, 0.5112, 0.9976], ["Ga", 0.6636, 0.8405, 0.9989], ["Ga", 0.5023, 0.0082, 0.9965], ["Ga", 0.6578, 0.3355, 0.9993], ["Ga", 0.8328, 0.6716, 0.0009], ["Ga", 0.8351, 0.166, 0.0016], ["N", 0.1679, 0.6593, 0.0135], ["N", 0.3352, 0.0061, 0.0124], ["N", 0.155, 0.16, 0.0151], ["N", 0.324, 0.4957, 0.0165], ["N", 0.4985, 0.8411, 0.0126], ["N", 0.497, 0.343, 0.0133], ["N", 0.6663, 0.6723, 0.0115], ["N", 0.8352, 0.0001, 0.0147], ["N", 0.6699, 0.1728, 0.0126], ["N", 0.8272, 0.5027, 0.0137], ["N", 0.0098, 0.8274, 0.0122], ["N", 0.9983, 0.3352, 0.0139], ["Ga", 0.1687, 0.6663, 0.0548], ["Ga", 0.3343, 0.001, 0.0543], ["Ga", 0.1648, 0.1658, 0.0556], ["Ga", 0.3328, 0.4999, 0.0558], ["Ga", 0.4994, 0.8345, 0.0538], ["Ga", 0.4997, 0.3359, 0.0543], ["Ga", 0.6654, 0.6672, 0.0541], ["Ga", 0.8335, 0.9996, 0.0551], ["Ga", 0.6664, 0.1668, 0.0542], ["Ga", 0.8311, 0.4999, 0.0554], ["Ga", 0.0022, 0.8328, 0.0545], ["Ga", 0.0002, 0.3329, 0.0555], ["N", 0.0, 0.5, 0.0683], ["N", 0.1667, 0.8333, 0.0683], ["N", 0.0, 0.0, 0.0683], ["N", 0.1667, 0.3333, 0.0683], ["N", 0.3333, 0.6667, 0.0683], ["N", 0.3333, 0.1667, 0.0683], ["N", 0.5, 0.5, 0.0683], ["N", 0.6667, 0.8333, 0.0683], ["N", 0.5, 0.0, 0.0683], ["N", 0.6667, 0.3333, 0.0683], ["N", 0.8333, 0.6667, 0.0683], ["N", 0.8333, 0.1667, 0.0683], ["Ga", 0.0, 0.5, 0.1097], ["Ga", 0.1667, 0.8333, 0.1097], ["Ga", 0.0, 0.0, 0.1097], ["Ga", 0.1667, 0.3333, 0.1097], ["Ga", 0.3333, 0.6667, 0.1097], ["Ga", 0.3333, 0.1667, 0.1097], ["Ga", 0.5, 0.5, 0.1097], ["Ga", 0.6667, 0.8333, 0.1097], ["Ga", 0.5, 0.0, 0.1097], ["Ga", 0.6667, 0.3333, 0.1097], ["Ga", 0.8333, 0.6667, 0.1097], ["Ga", 0.8333, 0.1667, 0.1097], ["N", 0.1667, 0.6667, 0.1232], ["N", 0.3333, 1.0, 0.1232], ["N", 0.1667, 0.1667, 0.1232], ["N", 0.3333, 0.5, 0.1232], ["N", 0.5, 0.8333, 0.1232], ["N", 0.5, 0.3333, 0.1232], ["N", 0.6667, 0.6667, 0.1232], ["N", 0.8333, 1.0, 0.1232], ["N", 0.6667, 0.1667, 0.1232], ["N", 0.8333, 0.5, 0.1232], ["N", 0.0, 0.8333, 0.1232], ["N", 1.0, 0.3333, 0.1232], ["Ga", 0.1667, 0.6667, 0.1645], ["Ga", 0.3333, 1.0, 0.1645], ["Ga", 0.1667, 0.1667, 0.1645], ["Ga", 0.3333, 0.5, 0.1645], ["Ga", 0.5, 0.8333, 0.1645], ["Ga", 0.5, 0.3333, 0.1645], ["Ga", 0.6667, 0.6667, 0.1645], ["Ga", 0.8333, 1.0, 0.1645], ["Ga", 0.6667, 0.1667, 0.1645], ["Ga", 0.8333, 0.5, 0.1645], ["Ga", 0.0, 0.8333, 0.1645], ["Ga", 1.0, 0.3333, 0.1645], ["N", 0.0, 0.5, 0.178], ["N", 0.1667, 0.8333, 0.178], ["N", 0.0, 0.0, 0.178], ["N", 0.1667, 0.3333, 0.178], ["N", 0.3333, 0.6667, 0.178], ["N", 0.3333, 0.1667, 0.178], ["N", 0.5, 0.5, 0.178], ["N", 0.6667, 0.8333, 0.178], ["N", 0.5, 0.0, 0.178], ["N", 0.6667, 0.3333, 0.178], ["N", 0.8333, 0.6667, 0.178], ["N", 0.8333, 0.1667, 0.178], ["Ga", 0.0, 0.5, 0.2193], ["Ga", 0.1667, 0.8333, 0.2193], ["Ga", 0.0, 0.0, 0.2193], ["Ga", 0.1667, 0.3333, 0.2193], ["Ga", 0.3333, 0.6667, 0.2193], ["Ga", 0.3333, 0.1667, 0.2193], ["Ga", 0.5, 0.5, 0.2193], ["Ga", 0.6667, 0.8333, 0.2193], ["Ga", 0.5, 0.0, 0.2193], ["Ga", 0.6667, 0.3333, 0.2193], ["Ga", 0.8333, 0.6667, 0.2193], ["Ga", 0.8333, 0.1667, 0.2193], ["N", 0.1667, 0.6667, 0.2328], ["N", 0.3333, 1.0, 0.2328], ["N", 0.1667, 0.1667, 0.2328], ["N", 0.3333, 0.5, 0.2328], ["N", 0.5, 0.8333, 0.2328], ["N", 0.5, 0.3333, 0.2328], ["N", 0.6667, 0.6667, 0.2328], ["N", 0.8333, 1.0, 0.2328], ["N", 0.6667, 0.1667, 0.2328], ["N", 0.8333, 0.5, 0.2328], ["N", 0.0, 0.8333, 0.2328], ["N", 1.0, 0.3333, 0.2328], ["H", 0.3333, 1.0, 0.2544], ["H", 0.1667, 0.1667, 0.2544], ["H", 0.3333, 0.5, 0.2544], ["H", 0.5, 0.8333, 0.2544], ["H", 0.6667, 0.6667, 0.2544], ["H", 0.6667, 0.1667, 0.2544], ["H", 0.8333, 0.5, 0.2544], ["H", 0.0, 0.8333, 0.2544], ["H", 1.0, 0.3333, 0.2544], ["O", 0.4117, 0.6074, 0.6798], ["O", 0.5924, 0.2866, 0.7863], ["O", 0.8157, 0.2678, 0.7625], ["Si", 0.2931, 0.6458, 0.6882], ["O", 0.5155, 0.6007, 0.8851], ["Si", 0.8039, 0.4947, 0.9465], ["O", 0.1486, 0.0498, 0.8073], ["O", 0.6947, 0.0516, 0.7975], ["Ta", 0.7276, 0.8295, 0.7476], ["O", 0.8602, 0.0289, 0.9178], ["Si", 0.5021, 0.566, 0.7001], ["O", 0.5184, 0.0797, 0.961], ["N", 0.9737, 0.1558, 0.788], ["O", 0.3011, 0.8266, 0.9074], ["O", 0.0901, 0.7786, 0.9414], ["O", 0.9733, 0.3093, 0.9062], ["O", 0.2391, 0.157, 0.7122], ["Si", 0.5516, 0.206, 0.9403], ["N", 0.6755, 0.399, 0.7267], ["Si", 0.906, 0.5727, 0.6523], ["Si", 0.295, 0.7065, 0.7961], ["Ta", 0.1734, 0.9314, 0.778], ["Si", 0.9646, 0.2532, 0.8725], ["Si", 0.0434, 0.1025, 0.8149], ["O", 0.9992, 0.5097, 0.6325], ["O", 0.9341, 0.4727, 0.9618], ["N", 0.3673, 0.0482, 0.7976], ["O", 0.1529, 0.2552, 0.8313], ["Si", 0.8945, 0.6415, 0.8048], ["Si", 0.8404, 0.1899, 0.7897], ["O", 0.3561, 0.1982, 0.6305], ["O", 0.346, 0.6294, 0.7732], ["O", 0.3532, 0.3289, 0.8697], ["O", 0.2976, 0.6631, 0.7223], ["N", 0.5311, 0.4796, 0.6325], ["Si", 0.6973, 0.3679, 0.8943], ["N", 0.948, 0.9377, 0.9617], ["O", 0.6464, 0.2241, 0.9124], ["O", 0.1425, 0.3713, 0.6309], ["O", 0.0202, 0.1409, 0.8768], ["O", 0.3213, 0.9105, 0.8513], ["Si", 0.5016, 0.3195, 0.6434], ["O", 0.5205, 0.304, 0.6766], ["O", 0.4067, 0.1844, 0.9261], ["O", 0.5646, 0.1103, 0.8391], ["N", 0.434, 0.6072, 0.9681], ["O", 0.5404, 0.6752, 0.7276], ["Si", 0.1811, 0.8231, 0.6677], ["Si", 0.3148, 0.5081, 0.9444], ["O", 0.9264, 0.2905, 0.6685], ["O", 0.8656, 0.0198, 0.7384], ["N", 0.6539, 0.3634, 0.9593], ["O", 0.4506, 0.1269, 0.7177], ["O", 0.9041, 0.966, 0.8299], ["Si", 0.5896, 0.8941, 0.7881], ["O", 0.669, 0.7697, 0.6325], ["O", 0.1653, 0.3684, 0.9617], ["O", 0.6416, 0.6117, 0.6811], ["Si", 0.0017, 0.0428, 0.9039], ["O", 0.6407, 0.7754, 0.8437], ["O", 0.7888, 0.6768, 0.8228], ["Si", 0.4537, 0.4402, 0.8931], ["Si", 0.4272, 0.9833, 0.8235], ["N", 0.4475, 0.846, 0.8098], ["Si", 0.5859, 0.2644, 0.7049], ["N", 0.7001, 0.8214, 0.7891], ["O", 0.2926, 0.8002, 0.9676], ["O", 0.22, 0.851, 0.6331], ["O", 0.3603, 0.2545, 0.7625], ["Si", 0.3931, 0.8517, 0.6428], ["O", 0.145, 0.1309, 0.9216], ["N", 0.8233, 0.5227, 0.7773], ["O", 0.8343, 0.4854, 0.9134], ["Si", 0.8433, 0.0098, 0.9513], ["Si", 0.4894, 0.6631, 0.8558], ["Si", 0.2951, 0.7877, 0.8733], ["Si", 0.3216, 0.3531, 0.8368], ["O", 0.0749, 0.0131, 0.7575], ["N", 0.1942, 0.5698, 0.9345], ["O", 0.5892, 0.4229, 0.8982], ["O", 0.8069, 0.1648, 0.8613], ["O", 0.6315, 0.2969, 0.6284], ["N", 0.3192, 0.7996, 0.6754], ["Ta", 0.738, 0.2334, 0.6554], ["Si", 0.7588, 0.5397, 0.745], ["O", 0.9604, 0.5814, 0.8281], ["O", 0.8019, 0.4297, 0.6675], ["O", 0.4082, 0.7398, 0.8677], ["N", 0.5555, 0.8713, 0.753], ["O", 0.3928, 0.5255, 0.8361], ["O", 0.6624, 0.1789, 0.6914], ["Si", 0.7259, 0.2283, 0.8424], ["O", 0.8402, 0.6575, 0.9551], ["O", 0.733, 0.354, 0.8626], ["O", 0.2088, 0.7722, 0.7828], ["O", 0.231, 0.9303, 0.7394], ["Si", 0.2896, 0.2821, 0.7345], ["N", 0.8203, 0.3023, 0.813], ["Si", 0.9683, 0.8222, 0.9401], ["O", 0.2078, 0.9593, 0.6841], ["Si", 0.4274, 0.2223, 0.7906], ["O", 0.1478, 0.517, 0.6778], ["O", 0.0389, 0.4003, 0.856], ["O", 0.0261, 0.6924, 0.6723], ["Si", 0.2238, 0.747, 0.9361], ["O", 0.8978, 0.1781, 0.9624], ["O", 0.9683, 0.8776, 0.9078], ["Si", 0.7571, 0.3487, 0.7832], ["Si", 0.0596, 0.4123, 0.6528], ["O", 0.8054, 0.1683, 0.6262], ["O", 0.1383, 0.6567, 0.8693], ["O", 0.2983, 0.2338, 0.9685], ["Si", 0.7677, 0.8128, 0.8211], ["O", 0.6887, 0.9166, 0.9634], ["N", 0.3534, 0.4046, 0.9234], ["O", 0.4097, 0.3119, 0.8161], ["O", 0.1399, 0.2698, 0.7428], ["Si", 0.0768, 0.5522, 0.842], ["Si", 0.0156, 0.1174, 0.7548], ["Si", 0.424, 0.7135, 0.7443], ["O", 0.4013, 0.4222, 0.7172], ["N", 0.7874, 0.7015, 0.7416], ["Si", 0.2834, 0.0388, 0.7134], ["O", 0.3583, 0.7064, 0.6281], ["Si", 0.2974, 0.2346, 0.9348], ["Si", 0.6659, 0.6321, 0.646], ["N", 0.5262, 0.0062, 0.6348], ["Ta", 0.0225, 0.3854, 0.9412], ["O", 0.996, 0.7899, 0.7912], ["O", 0.1988, 0.5895, 0.8194], ["N", 0.8241, 0.6435, 0.6344]]}, "definitions": "The barrier for holes is the channel's valence edge less the insulator's, and that for electrons is the insulator's conduction edge less the channel's. By our own rule, the glass's valence edge passes over one filled level for every 20 anions, which in oxides usually puts it 0.2 to 0.7 eV under the highest, and with nitrogen can put it further. Its conduction edge passes over up to as many empty levels that are spread over fewer than ten atoms.", "run_times": ["r²SCAN and HSE06 on the channel's crystal (4 atoms): 11 s on 16 vCPUs (Intel Xeon).", "melt, quench and vibrations of the glass with PET-MAD, 6 runs (115 atoms): 1,166 to 3,035 s each on 4 vCPUs (AMD EPYC, Intel Xeon).", "r²SCAN relaxation of the glass in the DFT code, 6 runs (115 atoms): 168 to 322 s each on 16 vCPUs (Intel Xeon).", "levels of the glass in the DFT code, once with HSE06 and twice with dielectric-dependent PBE0, 6 runs (115 atoms): 246 to 887 s each on 16 vCPUs (Intel Xeon).", "melt and quench of the insulator on the channel with PET-MAD, 10 runs (299 atoms): 1,295 to 3,279 s each on 16 vCPUs (AMD EPYC).", "r²SCAN relaxation of the stack in the DFT code, 10 runs (389 atoms): 381 to 1,177 s each on 16 vCPUs (Intel Xeon)."]}